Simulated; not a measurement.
{"formula": "ZnMn(CO3)2", "space_group": "R-3", "property": "lattice thermal conductivity", "of": {"temperature_K": 600}, "method": {"name": "the phonons' Boltzmann equation with three-phonon, four-phonon and isotope scattering but none by spins, and wave-like tunnelling between branches, on forces from r²SCAN+U", "program": "The DFT code, phono3py 4.13 and FourPhonon 1.3, with our own scripts for the force constants", "known_error": "In our test of r²SCAN near 300 K on 7 crystals with such strongly damped phonons, it was typically a factor of 1.4 from the measured value, and mostly too low. None of those was a metal or a magnet, or held hydrogen."}, "notes": ["The crystal is taken as perfectly ordered, and any mixing of its elements on one kind of site, as in a solid solution, would usually lower the conductivity, and greatly if their masses differ widely.", "The conductivity is a mean over directions, for the perfect lattice as it is at 0 K, whether or not that survives to this temperature.", "The force constants were fitted to the forces in 70 randomly displaced supercells, with Born charges found by perturbation theory with PBEsol+U, on the crystal as relaxed in that, with a U of 3.9 eV on Mn.", "The strongest bonds set the cubic forces' share, which says little of a loosely held atom.", "The carriers' medians are weighted by the heat that each mode carries, and that of the free path needn't be the product of the other two. These medians follow whichever modes still carry the heat, so more scattering can raise them.", "Branches are counted from the lowest at each wavevector.", "The phonons' mesh has 1,089 wavevectors, and a listed mode's share of the heat is that of all its equivalent wavevectors together. The modes nearest Γ also stand for the longer waves that the mesh misses, so their shares, and those of the lowest frequencies, depend on the mesh. The four-phonon rates are sampled at random, so the lifetime and share of a mode that is scattered mostly that way can be far off.", "Tunnelling between branches is in the conductivity, and is left out of the shares of the heat and of the medians.", "The heat capacity and the diffusivity too are the vibrations' alone.", "Wavevectors q are in the reciprocal axes of the conventional cell.", "The remaining notes are on the crystal's structure and ground state.", "In our tests on oxides of divalent Mn or Ni, the gap in r²SCAN with a U was mostly too narrow, by up to 1.8 eV.", "r²SCAN+U can choose the wrong magnetic order, or give one to a crystal that really has none."], "caution": "Some of these results are doubtful; see the notes after them.", "values": {"conductivity_W_per_m_K": 2.9, "conductivity_by_axis_W_per_m_K": {"a": 3.0, "b": 3.0, "c": 2.7}, "isotopically_pure_conductivity_W_per_m_K": 2.9, "conductivity_in_100_nm_grains_W_per_m_K": 2.6, "conductivity_by_axis_within_one_100_nm_grain_W_per_m_K": {"a": 2.7, "b": 2.7, "c": 2.2}, "frequency_below_which_heat_is_carried_in_100_nm_grains_cm-1": {"50%": 100, "90%": 264}, "percent_of_heat_by_the_lowest_three_branches_in_100_nm_grains": 67, "lattice_thermal_diffusivity_mm2_per_s": 0.83, "isochoric_heat_capacity_MJ_per_m3_K": 3.49, "heat_carriers": {"median_free_path_nm": 6.0, "median_speed_km_per_s": 3.2, "median_lifetime_ps": 1.8, "percent_of_heat_capacity_that_carries_half_the_heat": 1.4}, "frequency_below_which_heat_is_carried_cm-1": {"50%": 91, "90%": 248}, "percent_of_heat_by_frequency_cm-1": {"0 to 100": 57, "100 to 200": 26, "200 to 300": 10, "300 to 400": 2, "400 to 500": 0, "500 to 600": 0, "600 to 700": 0, "700 to 800": 1, "over 800": 4}, "percent_of_heat_by_branch": {"1": 24, "2": 22, "3": 25, "4": 4, "5": 2, "6": 2, "7 to 30": 21}, "modes_that_carry_the_most_heat": [{"branch": 3, "at": "q = (0, 0, 1/3)", "equivalent_wavevectors": 2, "frequency_cm-1": 43, "speed_km_per_s": 5.8, "lifetime_ps": 24, "percent_of_heat": 5.1}, {"branch": 3, "at": "q = (1/11, 0, 0)", "equivalent_wavevectors": 6, "frequency_cm-1": 56, "speed_km_per_s": 7.5, "lifetime_ps": 5.0, "percent_of_heat": 4.8}, {"branch": 2, "at": "q = (1/11, 0, 0)", "equivalent_wavevectors": 6, "frequency_cm-1": 30, "speed_km_per_s": 4.1, "lifetime_ps": 10, "percent_of_heat": 2.9}, {"branch": 2, "at": "q = (1/11, 0, 1/3)", "equivalent_wavevectors": 6, "frequency_cm-1": 35, "speed_km_per_s": 3.4, "lifetime_ps": 16, "percent_of_heat": 2.8}, {"branch": 3, "at": "q = (0, 1/11, 1/3)", "equivalent_wavevectors": 6, "frequency_cm-1": 66, "speed_km_per_s": 6.3, "lifetime_ps": 4.5, "percent_of_heat": 2.7}, {"branch": 1, "at": "q = (1/11, 0, 1/3)", "equivalent_wavevectors": 6, "frequency_cm-1": 33, "speed_km_per_s": 3.3, "lifetime_ps": 13, "percent_of_heat": 2.1}, {"branch": 1, "at": "q = (0, 1/11, 1/3)", "equivalent_wavevectors": 6, "frequency_cm-1": 37, "speed_km_per_s": 3.5, "lifetime_ps": 9.8, "percent_of_heat": 1.8}, {"branch": 1, "at": "q = (1/11, 0, 0)", "equivalent_wavevectors": 6, "frequency_cm-1": 24, "speed_km_per_s": 3.3, "lifetime_ps": 9.2, "percent_of_heat": 1.7}], "heat_capacity_weighted_anharmonic_linewidth_percent_of_frequency": 4.3, "cubic_forces_at_classical_thermal_displacements_percent_of_harmonic": 17, "four_phonon_percent_of_heat_carrying_phonons_scattering": 17, "tunnelling_percent_of_conductivity": 19}, "structure": {"cell": {"a": 4.715, "c": 15.313}, "sites": [["Zn", "3a", 0, 0, 0], ["Mn", "3b", 0, 0, 0.5], ["C", "6c", 0, 0, 0.2531], ["O", "18f", 0.009, 0.2771, 0.7475]], "relaxed_in": "r²SCAN+U (U = 1.7 eV on Mn)", "starting_structure": "a calculated one from the Alexandria database"}, "ground_state": {"method": "r²SCAN+U", "program": "dft", "energy_above_hull_meV_per_atom": 1, "magnetic_order": "antiferromagnetic"}, "notes_on_the_results": {"notes": ["The forces are those of the antiferromagnetic state that was calculated, at 0 K. Its spins then have less symmetry than the crystal, so the fit averages the force constants over their domains, and misses the harmonic forces by 0.7%. Heat that the spins carry is left out, and so is their scattering of phonons. That scattering would lower the lattice's part, above all where the spins are disordered. In our test at 300 K, MnF₂, MnO and MnTe, and NiO and Fe₂O₃ with a U, came out at 0.7 to 1.4 times their measured conductivities, but Cr₂O₃ at 3.4 times.", "The conductivity would be 35% higher without four-phonon scattering, and 1% higher in the relaxation-time approximation. The rise without four-phonon scattering is more than those collisions' share suggests, partly since it rests on modes with little other scattering, which are sampled coarsely.", "Our own correction for the longest sound waves, which phono3py's mesh samples poorly, gives 9% of the conductivity.", "The grains' walls are taken to scatter every phonon. The conductivity in grains includes 0.54 W/(m K) of tunnelling, which was calculated again with the walls' scattering added to the modes' widths. The values by axis within one grain include tunnelling.", "Tunnelling isn't calculated again for the mean values without four-phonon scattering and with one isotope of each element, but is held at 0.54 W/(m K).", "By the fitted force constants, the lowest optical mode at Γ is 153 cm⁻¹, with 57% of its kinetic energy on O, 23% on Zn and 14% on Mn; and the lowest mode of the waves that double the cell, at q = (0, 0, 3/2), is 100 cm⁻¹, moving the atoms mostly perpendicular to c, with 57% of its kinetic energy on Zn and 34% on O. A mode can be low because its atoms are heavy, so these shares needn't show which atom is held most loosely.", "At 600 K its phonons are strongly damped. Heat then also shifts their frequencies, which is left out, and can change the value by a third or more.", "A separate calculation of its harmonic spectrum, by frozen waves, found no imaginary mode at its own wavevectors."]}, "run_times": {"this_property": ["Drawing of randomly displaced supercells: 4 s on 4 vCPUs (AMD EPYC).", "r²SCAN+U single point, 74 runs (spin-polarised): from 10 s (60 atoms, 6 k-points) to 34 s (100 atoms, 2×2×2 k-mesh) on 16 vCPUs (AMD EPYC), summing to 24 min.", "PBEsol+U single point (20 atoms, 48 k-points, spin-polarised): 12 s on 4 vCPUs (AMD EPYC).", "PBEsol+U single point (20 atoms, 216 k-points, spin-polarised): 16 s on 16 vCPUs (AMD EPYC).", "PBEsol+U relaxation (20 atoms, 48 k-points, spin-polarised, 5 steps): 10 s on 16 vCPUs (AMD EPYC).", "PBEsol+U single point with band energies, 3 runs (20 atoms, 216 k-points, spin-polarised): from 18 s (bands at 15 k-points) to 23 s (bands at 187 k-points) on 16 vCPUs (AMD EPYC), summing to 63 s.", "PBEsol+U DFPT permittivity and Born charges with their ground state (20 atoms, 48 k-points, further k-points of its own for the field's response, spin-polarised): 23 s on 16 vCPUs (AMD EPYC).", "phono3py and FourPhonon, phonon Boltzmann transport with three-phonon scattering and randomly sampled four-phonon processes, after a fit of force constants to given forces (10 atoms, 1,089 three-phonon q-points): 4.8 min on 16 vCPUs (AMD EPYC).", "Together these used 8.2 vCPU-hours."]}}